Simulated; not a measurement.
{"formula": "BaAg2GeS4", "space_group": "I-42m", "property": "vacancy", "of": {"defect": "S vacancy", "charge": 0}, "method": {"name": "r²SCAN supercell, relaxed in a fixed cell", "program": "dft", "known_error": "In 25 pure metals the vacancy's energy was 0.3 eV from the measured one on average and up to 1.1 eV off, and five vacancies other than O's in compounds with a gap were 0.2 to 1.1 eV too low; no alloy or metallic compound was checked, and of magnetic compounds only two oxides, whose O vacancies were 0.3 and 0.9 eV too high."}, "notes": ["It is in a supercell of 64 atoms that repeats every 12.6 Å.", "In the compound the chemical potential of S is at most its element's, and wherever it is lower, the vacancy costs less by as much.", "Only the neutral defect was calculated, though in a crystal with a gap a charged one may cost less.", "The remaining notes are on the crystal's structure and ground state.", "r²SCAN puts Cu's and Ag's filled d levels too high, so such a compound's gap is typically 0.6 to 1.1 eV too narrow, and can close."], "values": {"formation_energy_with_its_atom_put_in_its_element_eV": 1.9, "the_same_with_no_atom_moved_eV": 2.88, "element_as": "orthorhombic S₈ (space group Fddd)", "change_of_net_moment_muB": 0.0}, "structure": {"cell": {"a": 6.827, "c": 8.137}, "sites": [["Ag", "4d", 0, 0.5, 0.25], ["Ba", "2a", 0, 0, 0], ["Ge", "2b", 0, 0, 0.5], ["S", "8i", 0.189, 0.189, 0.3447]], "relaxed_in": "r²SCAN", "starting_structure": "a measured one from the Crystallography Open Database"}, "ground_state": {"method": "r²SCAN", "program": "dft", "energy_above_hull_meV_per_atom": 0, "magnetic_order": "none"}, "notes_on_the_results": {"notes": ["Relaxing moves the nearest atoms: 1 Ge by 0.51 Å inwards; 2 Ag by 0.32 Å outwards. The distances that shorten by 0.4 Å or more, to under 3.6 Å, are 2 Ag–Ag from 4.07 to 3.26 Å, 2 Ag–Ag from 4.07 to 3.40 Å and 2 Ag–S from 4.13 to 3.56 Å.", "The crystal's gap in r²SCAN is 1.05 eV, and the vacancy leaves no level deep in it, and no free electrons or holes. Its filled levels lie in the valence band or near it, so any electrons that it frees lie that low, which doesn't rule out a deep donor.", "A learned potential (PET-OMat) gave DFT its first guess. It finds the crystal itself ready to distort, which may be its own error, so it didn't look for other minima, and one may be lower. From the undistorted crystal, DFT reached the same energy."]}, "run_times": {"this_property": ["The learned potential PET-OMat, relaxations of a supercell with a vacancy (63 atoms, 1 defect position): 40 s on 16 vCPUs (AMD EPYC).", "r²SCAN relaxation in a fixed cell, 3 runs (4 k-points): from 28 s (63 atoms, 6 steps) to 33 s (63 atoms, 8 steps) on 16 vCPUs (AMD EPYC), summing to 93 s.", "r²SCAN single point, 6 runs: from 29 s (63 atoms, 4 k-points, spin-polarised) to 37 s (64 atoms, 16 k-points) on 16 vCPUs (AMD EPYC), summing to 3.3 min.", "r²SCAN single point, 2 runs: 9 s (8 atoms, 128 k-points) and 51 s (63 atoms, 4 k-points) on 4 vCPUs (AMD EPYC).", "r²SCAN single point (8 atoms, 32 k-points): 7 s on 4 vCPUs (Intel Xeon 6975P-C).", "Together these used 92 vCPU-minutes.", "Its runs, timed or not, include those on the perfect crystal, but not any shared ones behind its element's energy."]}}